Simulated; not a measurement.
{"formula": "Cs2S2O8", "space_group": "P2_1/c", "property": "lattice thermal conductivity", "of": {"temperature_K": 600}, "method": {"name": "the phonons' Boltzmann equation with three-phonon, four-phonon and isotope scattering, and wave-like tunnelling between branches, on forces from r²SCAN", "program": "The DFT code, phono3py 4.13 and FourPhonon 1.3, with our own scripts for the force constants", "known_error": "In our tests near 300 K, some in PBEsol, crystals that were too anharmonic for this method or had imaginary modes came out at 0.3 to 4 times the measured value."}, "notes": ["The crystal is taken as perfectly ordered, and any mixing of its elements on one kind of site, as in a solid solution, would usually lower the conductivity, and greatly if their masses differ widely.", "An element's sites are numbered in the order in which the structure lists them.", "Wavevectors q are in the reciprocal axes of the conventional cell.", "The remaining notes are on the crystal's structure and ground state.", "The gap in r²SCAN is typically 20 to 30% too narrow, by our tests."], "caution": "Some of these results are doubtful; see the notes after them.", "values": {"conductivity_W_per_m_K": null}, "structure": {"cell": {"a": 6.466, "b": 8.428, "c": 9.923, "beta": 125.42}, "sites": [["Cs", "4e", 0.0871, 0.1232, 0.354], ["S", "4e", 0.4256, 0.6353, 0.6343], ["O", "4e", 0.2536, 0.5766, 0.6707], ["O", "4e", 0.3097, 0.1448, 0.7264], ["O", "4e", 0.3374, 0.7286, 0.025], ["O", "4e", 0.4117, 0.0184, 0.0231]], "relaxed_in": "r²SCAN", "starting_structure": "a calculated one from the Materials Project"}, "ground_state": {"method": "r²SCAN", "program": "dft", "energy_above_hull_meV_per_atom": 66, "magnetic_order": "none"}, "notes_on_the_results": {"notes": ["The conductivity isn't settled, since at 600 K the calculated widths of its phonons are on average 54.8% of their frequencies, counting none as over 100%, and we trust this perturbation theory only up to 8%. Without four-phonon scattering, whose calculated rates are unsure once they are so high, the mean width would be 8.3%. The fitted force constants give no imaginary phonon.", "The solution itself came to 1.25 W/(m K), as a mean over directions. That and the figures below may be far off, and count as no values. In our tests, crystals that were too anharmonic mostly came out at 0.4 to 0.9 times their measured conductivities, but CuI at 4 times. The force constants were fitted to the forces in 70 randomly displaced supercells, with Born charges found by perturbation theory with r²SCAN.", "By direction, the solution came to 1.38 W/(m K) along a, 1.11 along b and 1.11 along c, and its principal values are 1.11, 1.11 and 1.53. The lowest lies 1° from c.", "The heat capacity is 1.96 MJ/(m³ K). In displacements as large as classical thermal motion's, the cubic forces are 20% of the harmonic ones. The strongest bonds set that figure, which says little of a loosely held atom. Over all the modes, most of which carry little heat, the phonons' widths are on average 54.8% of their frequencies, and would be 8.3% without four-phonon scattering. Four-phonon collisions make 73% of the scattering of those that carry the heat.", "Half of the heat is carried by phonons below 26 cm⁻¹, and nine tenths below 577, in a spectrum that reaches 1319 and whose widest gap runs from 830 to 1049. Half is carried by free paths of over 0.52 nm, in modes that hold 0.68% of the heat capacity. Half is carried by phonons that are faster than 1.4 km/s, and half by those that live longer than 0.46 ps. These medians follow whichever modes still carry the heat, so more scattering can raise them.", "By frequency, in steps of 100 cm⁻¹ from zero, the shares of the heat are 83, 1, 0, 1, 0, 5 and 8%, with 2% above 700. By branch, counted from the lowest at each wavevector, the first 6 carry 22, 24, 21, 4, 2 and 1%, and the other 66 together 26%.", "These are the 8 modes with the largest shares of the heat on this mesh of 245 wavevectors, each with its number of equivalent wavevectors, its frequency, speed and lifetime, and their joint share: branch 3 at q = (1/7, 0, −1/5), ×2, 25 cm⁻¹, 3.0 km/s, 0.87 ps, 4.5%; branch 2 at q = (0, 1/7, 0), ×2, 13 cm⁻¹, 2.2 km/s, 2.2 ps, 4.0%; branch 3 at q = (0, 0, 1/5), ×2, 26 cm⁻¹, 2.8 km/s, 0.79 ps, 3.7%; branch 3 at q = (1/7, 0, 0), ×2, 25 cm⁻¹, 2.5 km/s, 0.85 ps, 3.3%; branch 3 at q = (0, 1/7, 0), ×2, 13 cm⁻¹, 2.3 km/s, 1.4 ps, 2.8%; branch 2 at q = (0, 0, 1/5), ×2, 14 cm⁻¹, 1.6 km/s, 1.8 ps, 2.6%; branch 1 at q = (0, 1/7, 1/5), ×4, 12 cm⁻¹, 1.4 km/s, 1.1 ps, 2.2%; branch 2 at q = (0, 1/7, 1/5), ×4, 18 cm⁻¹, 1.7 km/s, 0.75 ps, 2.0%. The modes nearest Γ also stand for the longer waves that the mesh misses, so their shares, and those of the lowest frequencies, depend on the mesh. The four-phonon rates are sampled at random, so the lifetime and share of a mode that is scattered mostly that way can be far off.", "It would be 10% higher without four-phonon scattering, the same with one isotope of each element, and the same by relaxation times. Tunnelling between modes gives 98% of it, or 1.2 W/(m K), which is left out of the shares of the heat above. In grains of 100 nm, whose walls scatter every phonon, it is 1.25 W/(m K), or 100% as much. That includes 1.2 W/(m K) of tunnelling, which was calculated again with the walls' scattering added to the modes' widths. Of the heat in those grains, tunnelling aside, half is carried below 26 cm⁻¹ and nine tenths below 578, and the lowest three branches carry 67%. With tunnelling, the conductivity within such a grain is 1.38 W/(m K) along a, 1.11 along b and 1.11 along c. Tunnelling isn't calculated again for the mean values without four-phonon scattering and with one isotope of each element, but is held at 1.2 W/(m K).", "By the fitted force constants, the lowest optical mode at Γ is 35 cm⁻¹, with 45% of its kinetic energy on O (20% on O4 and 12% on O1), 42% on Cs and 13% on S; and the lowest mode of the waves that double the cell, at q = (0, 0, 1/2), is 23 cm⁻¹, moving the atoms mostly along b, with 62% of its kinetic energy on Cs, 27% on O and 11% on S. Under 40 cm⁻¹ the fit can be off by tens of cm⁻¹, and can hide a weak instability. A mode can be low because its atoms are heavy, so these shares needn't show which atom is held most loosely.", "At 600 K its phonons are strongly damped. Heat then also shifts their frequencies, which is left out, and can change the value by a third or more. The widths and the four-phonon share may be too high, and the conductivity too low, since the crystal has stiff bonds, with phonons up to 1319 cm⁻¹, and where such bonds swing, as in a molecular ion, this method can overstate four-phonon scattering.", "A separate calculation of its harmonic spectrum, by frozen waves, found no imaginary mode at its own wavevectors.", "The remaining notes are on the crystal's structure and ground state.", "Learned potentials relaxed some other structures of this formula and put them higher, and DFT didn't calculate them, so one may still be lower."]}, "run_times": {"this_property": ["Drawing of randomly displaced supercells: 2 s on 4 vCPUs (AMD EPYC).", "r²SCAN single point, 70 runs: from 7 s (120 atoms, 2 k-points) to 31 s (120 atoms, 6 k-points) on 16 vCPUs (AMD EPYC), summing to 17 min.", "r²SCAN single point, 4 runs (72 atoms, 2 k-points): 10 to 13 s each on 4 vCPUs (AMD EPYC), summing to 45 s.", "r²SCAN DFPT permittivity and Born charges with their ground state (24 atoms, 24 k-points, further k-points of its own for the field's response): 19 s on 16 vCPUs (AMD EPYC).", "phono3py and FourPhonon, phonon Boltzmann transport with three-phonon scattering and randomly sampled four-phonon processes, after a fit of force constants to given forces (24 atoms, 245 three-phonon q-points): 6.8 min on 16 vCPUs (AMD EPYC).", "Together these used 6.5 vCPU-hours."]}}